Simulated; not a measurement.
{"formula": "LuPd", "space_group": "Pm-3m", "property": "relaxed structure and ground state", "method": {"name": "r²SCAN", "program": "VASP 6.6.1", "in_general": "The crystal is relaxed with density functional theory in VASP, a plane-wave PAW code, using r²SCAN, a meta-GGA functional, with spin. DFT starts from a learned potential's guess (PET-MAD or PET-OMat) where that lies near the starting structure, and from the starting structure too where the guess goes far. A few collinear magnetic orders are tried wherever a moment survives, and the relaxation keeps the starting symmetry unless such an order lowers it. All this is at 0 K, for perfectly ordered crystals, without zero-point energy, spin–orbit coupling, a Hubbard U or long-range dispersion forces. VASP gives the energies, forces and stresses, and our own optimiser moves the atoms and the cell, with the stress corrected for the finite cutoff."}, "structure": {"cell": {"a": 3.423}, "sites": [["Lu", "1a", 0, 0, 0], ["Pd", "1b", 0.5, 0.5, 0.5]], "relaxed_in": "r²SCAN", "starting_structure": "a measured one from the Crystallography Open Database", "before_relaxation": {"space_group": "Pm-3m", "cell": {"a": 3.422}, "sites": [["Lu", "1a", 0, 0, 0], ["Pd", "1b", 0.5, 0.5, 0.5]]}}, "values": {"volume_Å3_per_atom": 20.06, "density_g_per_cm3": 11.65, "formation_energy_eV_per_atom": -0.935, "cohesive_energy_eV_per_atom": 5.14, "band_gap_eV": 0.0, "magnetic_order": "none"}, "measured": ["Measured at an unlisted temperature: a = 3.422 Å (Walter and Wohlleben, Physical Review B 35, 3576, 1987; COD 1523057). The relaxed volume is 0.1% larger."], "notes_on_the_results": {"notes": ["Relaxed LuPd: space group Pm-3m, 2 atoms in the primitive cell, 20.06 Å³ per atom, 11.65 g/cm³", "Neighbours: Lu has 8 Pd at 2.96 Å and 6 Lu at 3.42 Å. Pd has 8 Lu at 2.96 Å and 6 Pd at 3.42 Å.", "Formation energy: −0.935 eV per atom, from hcp Lu (space group P6_3/mmc, ferromagnetic in r²SCAN, unlike the real metal; the moments lower it by about 25 meV per atom) and fcc Pd (space group Fm-3m, ferromagnetic in r²SCAN, unlike the real metal; the moments lower it by about 10 meV per atom).", "Cohesive energy: 5.14 eV per atom, from free atoms. The elements' own are Lu 4.31, Pd 4.09. These all leave out spin–orbit coupling, which usually lowers a free atom's energy more than a bound one's, and so would probably lower the crystal's cohesive energy.", "Magnetism: no moments. No lower state came from starting with parallel spins.", "Band gap (r²SCAN): none, so it is a metal. The density of states at the Fermi level, averaged over about 0.1 eV, is 0.54 per eV per atom."]}, "run_times": {"this_calculation": ["VASP, r²SCAN single point, 3 runs (2 atoms, light settings): from 31 s (108 k-points, spin-polarised) to 74 s (11×11×11 k-mesh, spin-polarised) on 4 vCPUs (AMD EPYC), summing to 2.5 min.", "The learned potential PET-OMat, finite-difference Hessian to precondition DFT's relaxation, 2 runs (2 atoms): 7 to 8 s each on 4 vCPUs (AMD EPYC).", "VASP, r²SCAN relaxation, 2 runs (2 atoms, 2 steps): 92 s (1,372 k-points) and 2.7 min (2,916 k-points) on 4 vCPUs (AMD EPYC).", "VASP, r²SCAN single point with band energies (2 atoms, 1,024 k-points, bands at 118 k-points): 84 s on 4 vCPUs (AMD EPYC).", "Together these used 33 vCPU-minutes."]}}